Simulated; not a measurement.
{"material": "amorphous N₅₅Si₄₀H₅ at 2.577 g/cm³", "nominal_atomic_percent": {"H": 5.0, "N": 55.0, "Si": 40.0}, "how_its_cells_were_made": "Learned potentials (NEPs) cooled 6 melts of about 104 atoms (starting temperature 4000 K) at 8.8 to 35 K/ps, at the stated density. Of several coolings of each, the amorphous one of lowest energy was annealed by the learned potential PET-MAD. The amorphous ones were 6 from the NEP fitted to PBEsol. VASP, in r²SCAN+rVV10 without spin, then relaxed each glass's atoms at 0 K. Springs hindered gas molecules from forming while it was hot. The density is an input. So fast a quench leaves far more dangling bonds than a real film has, and the composition may really crystallise or unmix.", "cell": "Number 3 of 6. One cell's values scatter about the glass's.", "atoms_in_the_cell": {"H": 5, "N": 57, "Si": 41}, "structure": {"method": "A learned potential's quench, last relaxed in r²SCAN+rVV10 by our DFT code.", "cubic_cell_side_angstrom": 10.8, "positions_angstrom": {"H": [[8.99, 6.22, 8.39], [3.68, 0.13, 10.63], [4.81, 10.3, 3.03], [6.95, 2.22, 1.98], [5.07, 5.42, 7.09]], "N": [[9.56, 1.79, 5.46], [9.49, 9.89, 6.02], [0.25, 9.71, 9.99], [2.43, 9.31, 3.88], [2.29, 3.68, 1.64], [6.72, 1.81, 1.08], [10.48, 2.73, 1.91], [10.66, 8.01, 7.33], [8.47, 5.35, 8.43], [4.02, 2.8, 10.74], [2.54, 8.69, 6.67], [4.09, 10.47, 6.15], [6.53, 9.24, 10.73], [7.01, 1.13, 9.34], [4.63, 4.94, 6.31], [1.79, 5.99, 7.73], [2.32, 6.79, 2.54], [1.02, 3.26, 4.43], [7.12, 0.37, 5.92], [6.75, 2.82, 4.59], [10.74, 5.16, 2.56], [6.47, 3.84, 9.58], [6.85, 7.44, 2.35], [8.7, 3.73, 0.08], [5.26, 9.49, 2.63], [7.04, 6.37, 10.74], [5.22, 5.13, 1.5], [0.13, 10.64, 2.09], [4.19, 4.35, 3.81], [8.54, 9.58, 8.91], [8.46, 9.97, 3.42], [6.5, 5.6, 4.22], [1.21, 1.53, 10.55], [0.04, 0.24, 7.8], [2.31, 3.19, 6.91], [1.82, 4.2, 9.51], [10.57, 3.86, 7.11], [7.73, 2.91, 7.23], [4.48, 7.25, 4.31], [8.94, 4.42, 5.37], [2.05, 7.19, 10.3], [2.22, 9.12, 1.09], [3.92, 2.27, 5.31], [1.47, 0.65, 5.49], [1.44, 6.86, 4.91], [4.48, 7.72, 0.63], [4.6, 2.33, 2.49], [4.45, 0.12, 0.48], [2.59, 10.06, 9.08], [9.29, 0.79, 0.14], [8.01, 4.56, 2.59], [8.98, 8.78, 0.87], [0.05, 8.23, 2.85], [6.56, 8.91, 5.15], [5.54, 9.73, 8.0], [4.86, 2.8, 8.07], [4.22, 5.48, 9.68]], "Si": [[7.74, 4.9, 9.97], [7.77, 1.94, 5.77], [7.62, 4.33, 4.27], [10.35, 3.37, 5.42], [1.06, 0.27, 9.2], [9.41, 4.1, 1.67], [5.87, 8.25, 3.66], [2.56, 10.03, 5.44], [10.72, 1.23, 1.03], [9.86, 9.49, 7.7], [6.66, 5.7, 2.46], [8.03, 9.9, 5.0], [1.74, 8.92, 10.23], [5.01, 2.78, 4.08], [7.45, 7.97, 0.75], [9.39, 9.89, 10.41], [4.76, 3.8, 9.54], [5.79, 10.09, 6.26], [5.0, 1.66, 0.96], [0.9, 3.7, 2.71], [1.29, 4.25, 7.79], [5.23, 6.22, 0.14], [3.68, 9.67, 7.71], [7.95, 1.88, 10.71], [10.57, 0.51, 6.09], [4.88, 5.61, 4.74], [8.86, 4.24, 7.18], [2.16, 2.28, 5.41], [2.82, 7.57, 4.04], [6.83, 10.11, 9.2], [2.5, 5.84, 9.34], [4.02, 3.35, 6.7], [1.33, 7.36, 6.66], [4.0, 3.97, 2.14], [9.62, 9.38, 2.41], [1.31, 9.45, 2.5], [6.56, 2.54, 8.42], [2.82, 7.51, 1.08], [2.24, 3.0, 10.77], [5.1, 9.38, 0.92], [0.66, 6.65, 3.2]]}}, "density": {"method": "It's an input.", "g_per_cm3": 2.58}, "pressure": {"method": "The static pressure at that density, in r²SCAN+rVV10 by our DFT code.", "known_error": "It was within 1.5 GPa of VASP's in 19 films. It depends on the quench, and isn't a prediction of a deposited film's stress.", "gpa": -9.3}, "thermal_conductivity": {"method": "Calculated by the harmonic theory of Allen and Feldman, in r²SCAN+rVV10 without spin, by our plane-wave PAW DFT code. That relaxed the cell's atoms again at its volume, to 0.003 eV/Å, and found its force constants by perturbation theory, at 500 eV and the k-point (¼, ¼, ¼). They were interpolated to 4×4×4 wavevectors. The long-ranged forces of the Born charges are left out in this cell, where the filled and empty levels at that k-point, which may be a defect's, lie within 0.5 eV, and the levels there are smeared by 0.05 eV. A mode's diffusivity sums its couplings to the others by the heat flux, and we gave that sum's delta function a Gaussian's standard deviation of 1.8 meV, which is four spacings of the lower half of the modes. The modes have Bose–Einstein statistics, and the structure is frozen at every temperature. Anharmonicity, the long free paths of sound waves, any electrons' heat and a film's interfaces are left out.", "known_error": "It failed its check, and can read far too low. For 17 films of silicon nitride, silicon and carbon at room temperature, it gave a median 0.7 of the measured value, and 0.4 to 1.0 for eight in ten. It told them apart no better than one constant does. Hydrogenated silicon came out at a third of the measured value, and a bulk diamond-like carbon at under a tenth. Three carbon films read 0.8 to 1.5 at room temperature, and 0.4 to 0.9 at 100 K.", "cautions": ["Some of these results are doubtful; see the notes after them."], "at_300_k_w_per_m_k": 1.2, "along_x_y_and_z_at_300_k_w_per_m_k": [1.35, 1.03, 1.22], "by_temperature_w_per_m_k": {"100 K": 0.452, "150 K": 0.724, "200 K": 0.934, "250 K": 1.09, "300 K": 1.2, "400 K": 1.35, "500 K": 1.43, "600 K": 1.48}, "notes_on_the_results": {"cautions": ["In this cell, halving or doubling the Gaussian changes the value at 100 K by 21%."]}}, "run_times": ["r²SCAN+rVV10 relaxation, perturbation theory and Allen–Feldman sums in our DFT code (103 atoms): 761 s on 16 vCPUs (AMD EPYC)."]}